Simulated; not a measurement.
{"formula": "Sc3Rh2Ir", "space_group": "P-3m1", "property": "Mössbauer parameters", "of": {"nucleus": "193Ir"}, "method": {"name": "r²SCAN", "program": "dft", "known_error": "These runs use's own PAW data, which differ from the ground state's."}, "notes": ["Spin–orbit coupling is left out, which can move the gradients at and beside Ir. In our tests it moved some heavy elements' by next to nothing, and Bi's in Bi₂Se₃ by over half."], "structure": {"cell": {"a": 4.543, "c": 11.112}, "sites": [["Sc", "2c", 0, 0, 0.2496], ["Sc", "2d", "1/3", "2/3", 0.0834], ["Sc", "2d", "1/3", "2/3", 0.5837], ["Rh", "1a", 0, 0, 0], ["Rh", "1b", 0, 0, 0.5], ["Rh", "2d", "1/3", "2/3", 0.3342], ["Ir", "2d", "1/3", "2/3", 0.8331]], "relaxed_in": "r²SCAN", "starting_structure": "a calculated one from the Alexandria database"}, "values": {"sites": {"Ir": {"isomer_shift_mm_per_s": 1.49, "quadrupole_splitting_mm_per_s": 0.07, "Vzz_1e21_V_per_m2": 0.48, "asymmetry": 0, "Vzz_axis": "along c (towards a neighbouring Sc)"}}}, "ground_state": {"method": "r²SCAN", "program": "dft", "energy_above_hull_meV_per_atom": 1, "magnetic_order": "none"}, "notes_on_the_results": {"notes": ["The parameters are for atoms at rest. Velocities are for the γ ray of 73 keV. The splitting has the sign of eQVzz, for the ground level's tabulated quadrupole moment Q of +751 mb (Stone, IAEA, INDC(NDS)-0833, 2021).", "At Ir, a coarser mesh of k-points changes the quadrupole splitting by 0.01 mm/s.", "By Löwdin's projections in the DFT code, Ir's d orbitals hold 8.15 electrons, and dxy + dx²−y² − (dxz + dyz)/2 − dz² is 0.00, with z along the axis of Vzz. These counts move charge from anions to cations, so they compare only between sites with like neighbours, and to about 0.03 electron. A positive imbalance makes Vzz more positive, but uneven p orbitals, which aren't counted, often outweigh it.", "The isomer shift is against Ir metal, from the density at the nucleus by a straight line that is fitted to the measured shifts of 7 sites. So few sites make the known error itself unsure, and five of them are complex ions, which we calculated in salts of our own choice."]}, "run_times": {"this_property": ["r²SCAN single point with electric field gradients (12 atoms, 1,125 k-points): 57 s on 4 vCPUs (Intel Xeon).", "r²SCAN single point with electric field gradients on a coarser k-mesh as a check (12 atoms, 605 k-points): 28 s on 4 vCPUs (Intel Xeon).", "r²SCAN single point (12 atoms, 605 k-points): 41 s on 4 vCPUs (AMD EPYC).", "Together these used 8.4 vCPU-minutes."]}}